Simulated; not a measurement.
{"formula": "Ca3Au4Bi", "space_group": "R-3m", "property": "relaxed structure and formation energy", "method": {"name": "r²SCAN", "program": "our DFT code", "known_error": "On alloys and other crystals with few anions or none in our tests, it missed measured formation enthalpies by 0.05 eV per atom and volumes by 1.5% on average. Its competing phases and elements may have used any of our builds. Put on one zero, their energies agreed within 0.13 meV per atom in nine of ten, but about one magnetic run in fifty ended in another state."}, "notes": ["A learned potential took the relaxation's first steps, and DFT finished it. No distortion of lower symmetry was looked for, except any that an order of spins or orbitals brings, so the crystal may be unstable against one.", "The values with spin–orbit coupling rest on a further run, with no atom moved. All the others leave it out. In our tests on six compounds, our DFT code and VASP differed by 0.01 eV per atom on average in the coupling's effect on the formation energy.", "The hull is built from a list of measured and predicted phases of these elements, in the same method. Most of those were relaxed by a learned potential and then loosely by DFT, which in a few left the potential's cell as it was.", "In our tests the cohesive energies of 22 transition metals missed by 0.4 eV per atom on average, and a compound carries its elements' errors in proportion.", "Without spin–orbit coupling, which lowers free atoms of Tl, Pb, Bi and Po, the cohesive energy is too high.", "The states at the Fermi level are averaged over about 0.1 eV.", "A label such as Ca1 counts that element's sites, in the structure's order.", "The formation energy is relative to fcc Ca, fcc Au and rhombohedral Bi.", "Our list of phases has no other structure of this formula, so none was compared."], "structure": {"cell": {"a": 5.058, "c": 25.499}, "sites": [["Ca", "3a", 0, 0, 0], ["Ca", "6c", 0, 0, 0.2434], ["Au", "6c", 0, 0, 0.1169], ["Au", "6c", 0, 0, 0.3661], ["Bi", "3b", 0, 0, 0.5]], "relaxed_in": "r²SCAN", "before_relaxation": {"source": "a calculated one from the Alexandria database", "space_group": "R-3m", "cell": {"a": 5.103, "c": 25.552}, "sites": [["Ca", "3a", 0, 0, 0], ["Ca", "6c", 0, 0, 0.2444], ["Au", "6c", 0, 0, 0.1181], ["Au", "6c", 0, 0, 0.369], ["Bi", "3b", 0, 0, 0.5]]}}, "values": {"formation_energy_eV_per_atom": -0.73, "energy_above_hull_meV_per_atom": 95, "cohesive_energy_eV_per_atom": 3.51, "band_gap_eV": 0.0, "states_at_fermi_level_per_eV_per_atom": 0.39, "unenhanced_sommerfeld_coefficient_mJ_per_K2_per_mol_of_atoms": 0.92, "density_g_per_cm3": 9.85, "volume_Å3_per_atom": 23.54, "magnetic_order": "none", "formation_energy_with_spin_orbit_eV_per_atom": -0.711, "band_gap_with_spin_orbit_eV": 0.0, "states_at_fermi_level_with_spin_orbit_per_eV_per_atom": 0.4, "dimensions_of_bonding": 3, "is_polar": false, "nearest_neighbours_Å": {"Ca–Au": 2.98, "Au–Bi": 3.18}, "neighbours": {"Ca1": "8 Au (2 at 2.98 and 6 at 3.04 Å) [cube]", "Ca2": "8 Au at 3.00 to 3.26 Å and 3 Bi at 3.52 Å", "Au1": "5 Ca (1 at 2.98, 3 at 3.00 and 1 at 3.23 Å) and 3 Bi at 3.18 Å", "Au2": "7 Ca (3 at 3.04, 1 at 3.13 and 3 at 3.26 Å), 3 Au at 3.37 Å and 1 Bi at 3.41 Å", "Bi": "8 Au (6 at 3.18 and 2 at 3.41 Å) and 6 Ca at 3.52 Å"}, "shortest_distances_of_other_pairs_Å": {"Ca–Ca": 3.71}, "lowest_mixture_of_other_formulas": [{"formula": "CaAu2", "space_group": "Imma", "share_of_atoms": 0.625, "formation_energy_eV_per_atom": -0.763, "structure_is_from": "the Materials Project"}, {"formula": "Ca5AuBi3", "space_group": "Cmc2_1", "share_of_atoms": 0.188, "formation_energy_eV_per_atom": -1.043, "structure_is_from": "our own calculations"}, {"formula": "CaAuBi", "space_group": "F-43m", "share_of_atoms": 0.188, "formation_energy_eV_per_atom": -0.813, "structure_is_from": "the Materials Project"}], "energy_above_that_mixture_meV_per_atom": 95}, "notes_on_the_results": {"notes": ["No lower state came from starting with parallel or opposed spins."]}, "run_times": {"relaxation_and_ground_state": ["The learned potential PET-MAD, first guess at the structure, which DFT may not use (8 atoms): 21 s on 4 vCPUs (AMD EPYC).", "Our DFT code, r²SCAN single point, 8 runs: from 8 s (8 atoms, 196 k-points, light settings) to 28 s (16 atoms, 98 k-points, spin-polarised, light settings) on 4 vCPUs (AMD EPYC), summing to 1.8 min.", "Our DFT code, r²SCAN single point, 2 runs (16 atoms, 128 k-points, spin-polarised, light settings): 15 to 19 s each on 16 vCPUs (AMD EPYC).", "Our DFT code, r²SCAN relaxation (8 atoms, 242 k-points, 5 steps): 9 s on 16 vCPUs (AMD EPYC).", "Our DFT code, r²SCAN single point with band energies (8 atoms, 256 k-points, bands at 150 k-points): 10 s on 16 vCPUs (AMD EPYC).", "Our DFT code, r²SCAN single point with density of states (8 atoms, 108 k-points, 864-point k-mesh for the density of states): 16 s on 4 vCPUs (AMD EPYC).", "Our DFT code, r²SCAN+SOC single point with density of states (8 atoms, 108 k-points, 864-point k-mesh for the density of states): 24 s on 16 vCPUs (AMD EPYC).", "Together these used 30 vCPU-minutes."]}}